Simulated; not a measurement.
{"step": "Mo(NH2)Cl3* → Mo(NH)Cl3* + H*", "face": "β-Mo₂N(001)", "about": "Part of a network of reactions for the thermal atomic layer deposition of Mo2N on itself. The slab was cut from the crystal at rev-vdW-DF2's lattice (a = 4.244, c = 7.987 Å), and is 10.3 Å thick, with its lowest 67% of atoms held and Mo and N outermost. In rev-vdW-DF2 it had the lowest surface energy of 12 endings with the film's own formula, of 8 low-index faces that aren't polar, each in its smallest cell. In rev-vdW-DF2's tests of this slab with Cl, CO and an adatom, a finer k-mesh than the energies' moved an energy of adsorption by up to 0.03 eV (1.3%), a wider cell (where the site was the same) by 0.01 eV (0.4%), and more held layers by 0.01 eV (0.6%), where the percentages are of those energies' mean size. In rev-vdW-DF2 3.5% of the bulk crystal's phonon modes are imaginary, down to 125i cm⁻¹, so it may distort, though this slab didn't. By that functional's static energies this ending would take up more N wherever the film is stable, so a lone fragment here binds to a face that would probably be partly covered. Vibrations are taken on a rigid slab, so by the reduced mass the stretch of a bond to one of its N, other than H's, can be a quarter or more too low. The film is taken to be this form of the crystal, though it may grow in another, or be amorphous.", "method": "Plane-wave PAW DFT in our DFT code. rev-vdW-DF2 made the structures and vibrations, from starts that learned potentials proposed, and r²SCAN+rVV10, optB88-vdW and RPBE are single points on those structures. optB88-vdW is close kin to rev-vdW-DF2, so their agreement shows little, and RPBE has no dispersion, so it binds large fragments too weakly. A star marks what is adsorbed. Each fragment is alone in its cell on a clean face, where a film that grows is crowded and rough. Energies are electronic, with no zero-point energy unless they say so. The slab is Mo72N36, with its lowest 72 atoms held, in a cell of 1.08 nm² by 25 Å, with a dipole correction. Its k-mesh is 2×2 shifted for structures and 3×3 shifted for energies, which are extrapolated from a Gaussian smearing of 0.2 eV. Each energy had a search for lower electronic states. rev-vdW-DF2's also tested for a magnet, and the other methods have spin only where it found one. Wavenumbers are with the slab held still, so by the reduced mass the stretch of a bond to one of its atoms is too low, by up to about half where that atom is much the lighter. Reactants and products are each at their lowest found, and apart, from runs that aren't among those timed here. Atoms count as bonded within 1.22 times the sum of their covalent radii plus 0.1 Å, and hollows of different stacking aren't told apart.", "search": "The learned potential PET-MAD began 18 scans and 40 guesses with the bonds half made, and refined the lowest, which it also tried at 24 other places. Another learned potential climbed from 32 copies of the lowest tops. DFT tried 2 of the lowest paths, and a lower one may exist. Moves between sites and conformers are taken to be faster than the step. One calculator jumped between all these structures, which is the likely cause of any warning on its trajectory's energy.", "known_errors": ["Against 15 barriers of small molecules on Ru, Rh, Ir and NiAl, derived from measurements (three are those of functionals that match molecular beams, one of them RPBE), the mean absolute error was 0.41 eV (46% of the mean size) in rev-vdW-DF2, 0.50 (55%) in r²SCAN+rVV10, 0.35 (39%) in optB88-vdW and 0.16 (18%) in RPBE. On average rev-vdW-DF2 put the 7 from the gas 0.56 eV (77%) too low, the 5 splittings on the surface 0.29 eV (31%) too low and the 3 recombinations 0.28 eV (22%) too high. In rev-vdW-DF2, 29 differences between them of over 0.2 eV (0.87 on average) were 58% off, and 86% had the right sign. So rev-vdW-DF2 missed our pass mark (0.2 eV and 25%, with differences under 50% off and 85% right in sign). RPBE met it. Trends between faces are barely tested. No measured case had a halogen, a precursor or a large ligand, or was on Mo or a silicide.", "In all 26 whole reactions that were checked against tabulated enthalpies (of metal halides, carbonyls and RuO₄), all four methods put the way from the gaseous precursor to the film too far uphill, by a mean 1.6 to 1.9 eV a molecule (47% to 57% of the mean size). Their spread doesn't show this error, and how it's shared among the steps is unknown.", "A random 162 steps were searched again on PET-MAD alone, about three times as hard and from another seed. In rev-vdW-DF2 its top was over 0.1 eV lower (about 14% of a typical barrier) in 24, and that much higher in 11. Only 10 of the lower ones were converged saddles that lead to the products, and those were at most 0.5 eV lower.", "As a test of the program alone, VASP made r²SCAN+rVV10 single points on the same structures for 1099 steps of smaller fragments without spin. Its barriers differed from our DFT code's by a mean 0.004 eV (0.6% of their mean size), and by at most 0.03."], "outcome": "The top is a saddle that was converged on DFT's forces, with a negative curvature along its mode. DFT relaxations from its two sides gave the structures before and after it. Those could stop at 0.05 eV/Å, so either may be a shelf and no true minimum.", "top_above_the_reactants_eV": {"rev-vdW-DF2": 1.25, "r²SCAN+rVV10": 1.6, "optB88-vdW": 1.3, "RPBE": 1.37, "range": "0.35 eV, 25% of their mean size (0.35 eV without RPBE)"}, "reaction_energy_eV": {"rev-vdW-DF2": 0.0, "r²SCAN+rVV10": 0.32, "optB88-vdW": 0.06, "RPBE": 0.11, "range": "0.32 eV, 261% of their mean size (0.32 eV without RPBE)", "signs": "too near zero to tell"}, "rates": {"about": "By transition-state theory, at kT/h over the highest in free energy of the top and the two sides, with no tunnelling, diffusion or count of equivalent paths. Where two fragments meet, a constant is per site, and is to be multiplied by both coverages. The adsorbate's atoms vibrate harmonically on a rigid slab, with imaginary modes and those under 50 cm⁻¹ raised to that, which understates the entropy of what is loosely bound.", "°C": [200, 300, 400], "forward": {"rev-vdW-DF2_zero_point_change_to_the_top_eV": -0.22, "rev-vdW-DF2_prefactor_over_the_top_at_300_°C_per_s": "8.8e+12", "log10_rate_constant_per_s": {"rev-vdW-DF2": [1.9, 3.9, 5.3], "r²SCAN+rVV10": [-1.9, 0.8, 2.6], "optB88-vdW": [1.3, 3.4, 4.9], "RPBE": [0.6, 2.8, 4.4], "range": [3.8, 3.1, 2.7], "range_without_RPBE": [3.8, 3.1, 2.7]}}, "backward": {"rev-vdW-DF2_zero_point_change_to_the_top_eV": 0.0, "rev-vdW-DF2_prefactor_over_the_top_at_300_°C_per_s": "8.1e+12", "log10_rate_constant_per_s": {"rev-vdW-DF2": [-0.4, 1.9, 3.6], "r²SCAN+rVV10": [-0.8, 1.6, 3.3], "optB88-vdW": [-0.3, 2.0, 3.6], "RPBE": [-0.6, 1.8, 3.5], "range": [0.5, 0.4, 0.3], "range_without_RPBE": [0.5, 0.4, 0.3]}}}, "in_rev-vdW-DF2": {"apart": {"Mo(NH2)Cl3*": "Mo to 4 Mo; Cl to 1 Mo (×3); N to 1 Mo", "Mo(NH)Cl3*": "Mo to 4 Mo; Cl to 1 Mo (×3); N to 1 Mo", "H*": "H to 4 Mo"}, "along_the_path": {"before": {"eV_against_the_top_on_the_structures_mesh": -1.23, "parting_N5–H7_Å": 1.03, "bonded": "Mo to 4 Mo; Cl to 1 Mo (×3); N to 1 Mo"}, "top": {"eV_against_the_top_on_the_structures_mesh": 0.0, "parting_N5–H7_Å": 1.44, "bonded": "Mo to 4 Mo; Cl to 1 Mo (×3); N to 1 Mo; H to 1 Mo"}, "after": {"eV_against_the_top_on_the_structures_mesh": -1.2, "parting_N5–H7_Å": 2.85, "bonded": "Mo to 4 Mo; Cl to 1 Mo (×3); N to 1 Mo; H to 4 Mo"}}, "at_the_top": {"bonds_to_the_slab_Å": {"Mo1–Mo(s)": [2.78, 2.82, 2.92, 3.06], "Cl2–Mo(s)": [2.48], "Cl3–Mo(s)": [2.48], "Cl4–Mo(s)": [2.48], "N5–Mo(s)": [2.09], "H7–Mo(s)": [1.98]}, "own_bonds_Å": {"Mo1–Cl2": 2.45, "Mo1–Cl3": 2.47, "Mo1–Cl4": 2.42, "Mo1–N5": 1.93, "N5–H6": 1.03}, "bader_charge_e": -1.31, "bader_charges_e": {"Mo1": 1.13, "Cl2": -0.57, "Cl3": -0.57, "Cl4": -0.56, "N5": -1.08, "H6": 0.37, "H7": -0.03}, "work_function_eV": {"clean": 4.15, "with_it": 4.33}, "d_band_centre_of_the_bonded_atoms_when_clean_eV": -0.3, "largest_move_of_a_slab_atom_Å": 0.23, "wavenumbers_cm-1": "1341i 73 82 97 144 161 176 184 203 208 255 268 285 301 419 523 617 674 909 1221 3343", "structure_Å": "Mo1 0.00 0.00 1.77; Cl2 1.77 -1.62 2.26; Cl3 1.77 1.65 2.25; Cl4 -1.59 1.77 2.22; N5 -1.30 -1.43 1.82; H6 -1.27 -2.29 2.39; H7 -2.57 -1.68 1.20; Mo(s) 1.70 1.57 -0.23; Mo(s) -1.27 -1.40 -0.27; Mo(s) -1.19 1.60 -0.22; Mo(s) 1.66 -1.36 -0.20"}}, "doubts": ["Some of these results are doubtful; see the notes after them."], "notes_on_the_results": {"doubts": ["Mo(NH2)Cl3* has a moment in r²SCAN+rVV10 that differs from rev-vdW-DF2's by over 2 μB, so that energy may include the slab's own magnetism.", "Mo(NH)Cl3* had the program's warning on its electronic state: density in vacuum."]}, "run_times": ["a search for a fragment's poses with the learned potential PET-MAD (115 atoms): 879 s on 16 vCPUs (Intel Xeon).", "a search for a step's saddles with the learned potential PET-MAD (115 atoms): 735 s on 16 vCPUs (Intel Xeon).", "rev-vdW-DF2 search for a saddle and its ends in our DFT code, with the learned potential PET-MAD choosing the steps (115 atoms): 969 s on 16 vCPUs (AMD EPYC).", "rev-vdW-DF2 relaxation of a slab in our DFT code (108 atoms): 56 s on 16 vCPUs (AMD EPYC).", "rev-vdW-DF2 single point on a slab in our DFT code, with a search for lower electronic states, 3 runs (108 to 115 atoms): 35 to 761 s each on 16 vCPUs (AMD EPYC, Intel Xeon).", "r²SCAN+rVV10 single point on a slab in our DFT code, with a search for lower electronic states, 2 runs (108 to 115 atoms): 332 to 728 s each on 16 vCPUs (Intel Xeon).", "optB88-vdW single point on a slab in our DFT code, with a search for lower electronic states, 2 runs (108 to 115 atoms): 95 to 247 s each on 16 vCPUs (AMD EPYC, Intel Xeon).", "RPBE single point on a slab in our DFT code, with a search for lower electronic states, 2 runs (108 to 115 atoms): 94 to 180 s each on 16 vCPUs (AMD EPYC, Intel Xeon).", "searches for saddles and their ends with a learned potential, and not DFT (115 atoms): 18 s on one shared H100.", "rev-vdW-DF2 force constants of an adsorbate by finite differences in our DFT code, 2 runs (115 atoms): 479 to 1,306 s each on 16 vCPUs (AMD EPYC, Intel Xeon)."]}